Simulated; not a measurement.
{"formula": "GaRhF6", "space_group": "R-3", "property": "refractive index and optical absorption", "method": {"name": "r²SCAN by independent particles, moved to HSE06's gap, without excitons, local fields, phonons or spin–orbit coupling", "program": "dft", "known_error": "In our tests on 54 crystals with direct gaps over 1.2 eV, it missed the refractive index measured below the gap by 3% on average, while Abbe numbers were about a quarter too high, and absorption near the edge was often only half the measured."}, "notes": ["If this gap lies between the filled and the empty d levels of Rh, excitations within that shell can absorb light far below it.", "The onsets share the error of HSE06's gap. In our tests on 13 compounds of Ru, Rh or Os without moments, to which it gave under 2.3 eV, HSE06's gap was always wider than the measured one, by 0.35 eV on average.", "Coordinates of k are in the reciprocal axes of the conventional cell.", "The remaining notes are on the crystal's structure and ground state.", "In our tests on compounds of Rh, Ir, Pd, Pt or Au with oxygen or a halogen, the gap in r²SCAN was typically 30 to 50% narrower than HSE06's, which may itself be too wide."], "structure": {"cell": {"a": 4.899, "c": 13.388}, "sites": [["Ga", "3a", 0, 0, 0], ["Rh", "3b", 0, 0, 0.5], ["F", "18f", 0.009, 0.3591, 0.7478]], "relaxed_in": "r²SCAN", "starting_structure": "a calculated one, made by putting other elements into a structure from the Materials Project or the Crystallography Open Database and relaxing it with the learned potential PET-OMat"}, "values": {"refractive_index_at_long_wavelengths": 1.66, "electronic_permittivity": 2.75, "refractive_index_at_589_nm": 1.68, "refractive_index_at_589_nm_by_polarisation": {"across c": 1.67, "along c": 1.69}, "birefringence_at_long_wavelengths": 0.014, "birefringence_at_589_nm": 0.018, "abbe_number": 38, "onset_of_direct_absorption_at_1_per_μm_eV": 4.28, "onset_above_band_gap_eV": 0.19, "onset_of_direct_absorption_at_10_per_μm_eV": 4.47, "direct_absorption_at_589_nm_per_μm": 0, "efficiency_of_an_ideal_solar_cell_0.5_μm_thick_by_direct_absorption_percent": 0.0}, "ground_state": {"method": "r²SCAN", "program": "dft", "energy_above_hull_meV_per_atom": 25, "magnetic_order": "none"}, "notes_on_the_results": {"notes": ["Every transition is moved up by 1.84 eV, which makes the least direct gap 4.09 eV, as in HSE06. That is also its band gap.", "The transition across r²SCAN's least direct gap, at the zone-boundary point k = (0, 0.5, 1), is forbidden or nearly so: its Kane energy 2|p|²/m is under 0.01 eV. No transition at that point up to 3.0 eV higher has a mean Kane energy of 1 eV.", "The polarisations' onsets lie close together: their spread, from where one reaches 1 per μm to where all do, is 0.08 eV.", "Up to 11 eV, the mean ε₂, smoothed, has peaks of 1.3 at 4.6 eV, 4.4 at 8.0 eV and 4.3 at 9.0 eV."]}, "run_times": {"this_property": ["HSE06 single point with band energies (8 atoms, 100 k-points, bands at 2 k-points): 12 s on 16 vCPUs (AMD EPYC).", "r²SCAN single point with independent-particle optics, 2 runs (8 atoms, 6×6×6 k-mesh): 8 s (1 k-point for the optics, 17 empty bands) and 7.0 min (27 empty bands) on 4 vCPUs (AMD EPYC).", "Together these used 32 vCPU-minutes."]}}